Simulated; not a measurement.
{"formula": "K2SrPaSe4", "space_group": "P2/m", "property": "refractive index and optical absorption", "method": {"name": "r²SCAN+rVV10 by independent particles, moved to HSE06's gap, without excitons, local fields, phonons or spin–orbit coupling", "program": "dft", "known_error": "We have no test on magnets, and in our tests on 54 other crystals with direct gaps over 1.2 eV, it missed the refractive index measured below the gap by 3% on average."}, "notes": ["Spin–orbit coupling, which is left out, splits a partly filled f shell, and may change the gap and this spectrum markedly.", "The onsets share the error of HSE06's gap. We have no test on such magnets, and in our tests on four magnetic dioxides of actinides HSE06 missed the measured gap by 0.3 eV on average.", "The remaining notes are on the crystal's structure and ground state.", "Few compounds of Pa have been made, so a missing competing phase is likelier than usual.", "A partly filled 5f shell has several states in r²SCAN, and a calculation can end in one that is up to 0.1 eV per atom above the lowest, with another gap and another ranking of the magnetic orders.", "r²SCAN puts the filled 5f levels of protactinium too high and the empty ones too low, so the real gap may be much wider than r²SCAN's.", "With spin–orbit coupling a gap in r²SCAN+rVV10 is usually too narrow, so it needn't be nearer the real one than the gap without.", "r²SCAN+rVV10 can choose the wrong magnetic order, or give one to a crystal that really has none."], "caution": "Some of these results are doubtful; see the notes after them.", "values": {"refractive_index_at_long_wavelengths": 2.1, "electronic_permittivity": 4.42, "refractive_index_at_589_nm": 2.19, "refractive_index_at_589_nm_by_polarisation": {"at 37° from c": 2.1, "along b": 2.22, "at 19° from a": 2.25}, "birefringence_at_long_wavelengths": 0.115, "birefringence_at_589_nm": 0.144, "abbe_number": null, "onset_of_direct_absorption_at_1_per_μm_eV": 2.55, "onset_above_band_gap_eV": 0.26, "onset_of_direct_absorption_at_10_per_μm_eV": 4.46, "direct_absorption_at_589_nm_per_μm": 0, "efficiency_of_an_ideal_solar_cell_0.5_μm_thick_by_direct_absorption_percent": 7.6}, "structure": {"cell": {"a": 7.577, "b": 4.361, "c": 7.93, "beta": 108.33}, "sites": [["K", "1a", 0, 0, 0], ["K", "1e", 0.5, 0.5, 0], ["Sr", "1f", 0, 0.5, 0.5], ["Pa", "1g", 0.5, 0, 0.5], ["Se", "2m", 0.2616, 0, 0.7143], ["Se", "2n", 0.28, 0.5, 0.2888]], "relaxed_in": "r²SCAN+rVV10", "starting_structure": "a calculated one from the Alexandria database"}, "ground_state": {"method": "r²SCAN+rVV10", "program": "dft", "energy_above_hull_meV_per_atom": 9, "magnetic_order": "antiferromagnetic"}, "notes_on_the_results": {"notes": ["Every transition is moved up by 1.44 eV, which makes the least direct gap 2.30 eV, as in HSE06. That is also its band gap, to within 0.02 eV.", "The transition across r²SCAN+rVV10's least direct gap is forbidden or nearly so: its Kane energy 2|p|²/m is under 0.01 eV. The first transition at that point whose mean Kane energy is 1 eV or more lies 2.97 eV higher.", "Some polarisation reaches 1 per μm at 2.49 eV, and each has done so by 2.88 eV. But they don't all reach it at once until 4.06 eV.", "Up to 9 eV, the mean ε₂, smoothed by 0.1 eV, has peaks of 6.1 at 5.1 eV, 5.3 at 5.9 eV and 5.3 at 6.6 eV.", "The mean index rises by 0.0843 from 656 to 486 nm, for an Abbe number of 14.1, which doesn't count, since the crystal absorbs at or near those wavelengths.", "Sunlight (AM1.5G) offers 9.1 mA/cm² above the band gap of 2.29 eV, of which a film 500 nm thick on a mirror, with no reflection at its front, absorbs 4.2. With only the radiative loss of a perfect absorber with that gap, a film's efficiency would be 7.6%. That is as uncertain as the absorption near the edge.", "The shift exceeds the gap that it corrects, so the strength of the absorption near the edge is uncertain. Where that absorption is strong, the index is uncertain too, even at long wavelengths. In a magnet one shift for all transitions is crude, and those within an ion's own shell, which colour many such crystals, are missing. With Pa, spin–orbit coupling could lower the edge by anything from almost nothing to about 1.2 eV, and no value from this spectrum is corrected for that. If p, d or f levels of Pa form a band edge, spin–orbit coupling mixes them, which can brighten a weak or forbidden transition, though not one that parity forbids, and can shrink the spread between polarisations. r²SCAN+rVV10 misplaces the f levels of Pa, so the transitions from or to them are unreliable.", "The remaining notes are on the crystal's structure and ground state.", "The ground state's moments on protactinium are the spins alone, without the orbital moments that spin–orbit coupling brings. The real moments on protactinium, and their order, may be quite different, or they may vanish."]}, "run_times": {"this_property": ["HSE06 single point with band energies (16 atoms, 20 k-points, bands at 7 k-points, spin-polarised): 13 min on 16 vCPUs (Intel Xeon).", "HSE06 single point with band energies (16 atoms, 20 k-points, bands at 7 k-points, spin-polarised): 16 min on 32 vCPUs (Intel Xeon).", "PBEsol+U single point, 3 runs (16 atoms, 6 k-points, spin-polarised): 16 to 70 s each on 4 vCPUs (Intel Xeon), summing to 2.0 min.", "PBEsol+U search for the lowest filling of the orbitals (16 atoms, 6 k-points, spin-polarised, light settings): 5.2 min on 4 vCPUs (Intel Xeon).", "r²SCAN+rVV10 single point with independent-particle optics, 2 runs (16 atoms, 72 k-points, spin-polarised): 36 s (1 k-point for the optics, 60 empty bands) and 27 min (121 empty bands, k·p interpolation between the k-points) on 16 vCPUs.", "Together these used 19 vCPU-hours."]}}